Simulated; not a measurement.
{"formula": "La2PdAl2", "space_group": "C2/m", "property": "plasma frequency and Fermi velocity", "method": {"name": "r²SCAN", "program": "The DFT code and BoltzTraP2 26.3.1", "known_error": "In our tests on 28 metals, its plasma frequencies missed the measured ones by 13% in the median and were mostly too high, most of all in the magnets Fe and FeSn, at 1.7 and 2.6 times the measured."}, "notes": ["BoltzTraP2 interpolated the bands from 1876 irreducible k-points. The sums over the Fermi surface are at 300 K, without spin–orbit coupling. The plasma frequency is Drude's, unscreened. All electrons are taken to have one mean free path λ, which isn't calculated. Correlations that make electrons heavier are left out."], "structure": {"cell": {"a": 10.874, "b": 4.74, "c": 10.307, "beta": 114.27}, "sites": [["La", "4i", 0.0799, 0, 0.3799], ["La", "4i", 0.3314, 0, 0.8091], ["Pd", "4i", 0.3514, 0, 0.125], ["Al", "4i", 0.0995, 0, 0.9538], ["Al", "4i", 0.3821, 0, 0.3855]], "relaxed_in": "r²SCAN", "starting_structure": "a calculated one from the Alexandria database"}, "values": {"plasma_frequency_eV": 2.56, "rms_fermi_velocity_1e5_m_per_s": 2.95, "resistivity_times_mean_free_path_1e-16_ohm_m2": 24.5, "lowest_plasma_frequency_eV": 2.13, "highest_plasma_frequency_eV": 3.09, "resistivity_times_mean_free_path_along_best_axis_1e-16_ohm_m2": 18.6, "resistivity_times_mean_free_path_along_worst_axis_1e-16_ohm_m2": 32.2}, "ground_state": {"method": "r²SCAN", "program": "dft", "energy_above_hull_meV_per_atom": 68, "magnetic_order": "none"}, "notes_on_the_results": {"notes": ["The plasma frequency is 3.09 eV at 8° from the normal to the bc plane, 2.37 at 8° from c and 2.13 along b, with a root mean square of 2.56. On their own k-mesh, these sums have 0.70 states per eV and atom at the Fermi level.", "The resistivity times λ is 18.6 × 10⁻¹⁶ Ω m² at 2° from the normal to the bc plane, 26.5 at 2° from c and 32.2 along b, with a harmonic mean of 24.5."]}, "run_times": {"this_property": ["r²SCAN single point with band energies, 8 runs (10 atoms, 200 k-points): from 12 s (bands at 257 k-points) to 31 s (bands at 938 k-points) on 16 vCPUs (AMD EPYC), summing to 3.1 min.", "BoltzTraP2, band interpolation and Boltzmann transport, 4 runs (10 atoms, 6 bands): from 3 s (94 irreducible k-points) to 16 s (1,876 irreducible k-points) on 4 vCPUs (AMD EPYC), summing to 27 s.", "Together these used 52 vCPU-minutes."]}}